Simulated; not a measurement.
{"formula": "Cu2HgO4", "space_group": "I4_1/a", "property": "point defect", "of": {"defect": "interstitial Hg"}, "method": {"name": "HSE06 supercell at one k-point, with the atoms held where r²SCAN left them after a search in PBEsol, and corrected for its size", "program": "VASP 6.6.1, with our DFT code for the band gap and the permittivities, and pydefect 0.10.1 for the correction"}, "notes": ["Each charge's spin was chosen at a k-point that splits degenerate levels, and in PBEsol unless another came close there, so a higher one may be the true one. Only its likeliest places were calculated, so a lower one may have been missed. Only the nearest neighbours are listed, so longer bonds may be left out."], "caution": "Some of these results are doubtful; see the notes after them.", "structure": {"origin_choice": 2, "cell": {"a": 5.762, "c": 9.348}, "sites": [["Cu", "8c", 0, 0, 0], ["Hg", "4b", 0, 0.25, 0.625], ["O", "16f", 0.1367, 0.0211, 0.824]], "relaxed_in": "r²SCAN", "starting_structure": "a calculated one, made by putting other elements into a structure from the Materials Project or the Crystallography Open Database and relaxing it with the learned potential PET-OMat"}, "values": {"host_band_gap_eV": 1.61, "stable_charges": [2, 1, 0], "further_charges_may_be_stable": true, "transition_levels": [{"charges": "+2/+1", "above_valence_band_eV": null, "below_conduction_band_eV": null}, {"charges": "+1/0", "above_valence_band_eV": null, "below_conduction_band_eV": null}]}, "ground_state": {"method": "r²SCAN", "program": "our DFT code", "energy_above_hull_meV_per_atom": 0, "magnetic_order": "none"}, "notes_on_the_results": {"notes": ["Charges from +2 to 0 were calculated, in a supercell of 84 atoms whose images lie 10.2 Å apart. There, at one mean-value k-point, away from Γ, VASP relaxed six defect structures with PBEsol, and then, with r²SCAN, the best at each charge that the defect held. A relaxation stops, often at its first step in the second functional, once it is predicted to gain under 4 meV more in the first or 8 meV in the second, and that gain is counted. One that runs out of steps may have up to 50 meV left. The size correction (after Kumagai and Oba) uses a static permittivity of 14.0 to 18.8 by axis, from our DFT code's perturbation theory with r²SCAN. That functional gives this crystal a direct gap of only 0.51 eV, so the permittivity is a rough one, from a coarse k-mesh that avoids the points of high symmetry.", "VASP then ran HSE06 on two of the defect's structures and on the perfect cell, with the atoms held. Those are the states that were stable in r²SCAN or might become so, and the hybrid hasn't tested any other charge. The valence-band top is the perfect cell's highest level, moved by r²SCAN's step from its k-point to the true top, and the gap of 1.6 eV is HSE06's by our DFT code. These values leave out spin–orbit coupling, which narrows the ground state's gap by 0.02 eV.", "A carrier is widely spread in the hybrid. In so small a cell its exchange with itself and the size correction then make its level too deep, so that isn't settled.", "As the Fermi level rises through the gap, the defect's charge goes from +2 to +1, then 0. (+2/+1) isn't settled, and came out 1.31 eV above the valence-band top and 0.30 eV below the conduction-band bottom. (+1/0) isn't settled: at a charge of 0, a further electron may well be held like the one before it, but this method can't show by how much. It isn't known whether the defect can turn negative.", "Counting from the valence-band top, the study from r²SCAN's energies, in the same gap, has (+2/+1) not settled; (+1/0) not settled. Not all of that study's levels are settled.", "At a charge of +2, it has 4 O at 2.04 to 2.46 Å, and one Hg atom has moved 0.9 Å away from it. At a charge of +1, with one unpaired electron and 36% of the atoms' spin on one Cu, it has 4 O at 2.07 to 2.47 Å, and one Hg atom has moved 0.9 Å away from it.", "At a charge of +1, HSE06 leaves a force of 1.1 eV/Å, net of any in the perfect cell, on an atom, so that state might gain up to some tenths of an eV by relaxing. At a charge of +1 a carrier has a wide orbital, which in so small a cell gains up to 0.14 eV too much by exchange with itself, so it may be bound that much less.", "The remaining notes are on the crystal's structure and ground state.", "Learned potentials relaxed some other structures of this formula and put them higher, and DFT didn't calculate them, so one may still be lower.", "In r²SCAN, a gap as narrow as this crystal's is often half the real one, or less."], "on_the_method": {"known_error": "This sort of defect wasn't checked systematically, but donors' levels deeper than 0.1 eV were 0.3 eV from measured ones on average, and anion vacancies' 0.5 eV."}}, "run_times": {"this_property": ["Our DFT code, r²SCAN single point (14 atoms, 4×4×4 k-mesh): 6 s on 4 vCPUs (Intel Xeon).", "Our DFT code, HSE06 single point with band energies (14 atoms, 5×5×5 k-mesh, bands at 1 k-point): 1.8 min on 16 vCPUs (Intel Xeon).", "Our DFT code, r²SCAN single point with band energies (14 atoms, 5×5×5 k-mesh, bands at 4 k-points): 6 s on 4 vCPUs (Intel Xeon).", "Our DFT code, r²SCAN DFPT permittivity and Born charges with their ground state (14 atoms, 4×4×4 k-mesh): 4.7 min on 16 vCPUs (Intel Xeon).", "Our DFT code, r²SCAN DFPT Γ-point phonons with their ground state (14 atoms, 4×4×4 k-mesh): 16 min on 16 vCPUs (Intel Xeon).", "pydefect, finite-size charge corrections, 7 runs: 2 to 3 s each on 4 vCPUs, summing to 15 s.", "Its runs, timed or not, include those on the perfect crystal, and the semilocal search for the defect's structures."]}}